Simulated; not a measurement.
{"formula": "BeO", "space_group": "P6_3mc", "property": "the optical frequencies, with the atoms that move in each", "method": {"name": "lattice dynamics at Γ, starting from the crystal as relaxed in HSE06+D3", "program": "our DFT code", "run_in": "HSE06+D3", "as_run": ["Our DFT code calculated the vibrations at Γ by perturbation theory in HSE06+D3, for the relaxed crystal."], "in_general": "The harmonic frequencies at the zone centre of the primitive cell are calculated in the ground state's own method and magnetic order, for a metal or an insulator. They leave out the longitudinal shift, anharmonicity and the rest of the zone, so they can't show that a crystal is stable. Against 15 or more crystals' measurements, r²SCAN's and HSE06's highest frequency was typically 2 or 3% off, more if soft. Our DFT code gives the force constants, or VASP the forces on displaced atoms, from which our own scripts take them. The scripts impose the crystal's symmetry and the acoustic sum rule, and find the modes."}, "notes": ["Our DFT code calculated the vibrations at Γ by perturbation theory in HSE06+D3, for the relaxed crystal."], "values": {"lowest_optical_vibration_at_Γ_in_cm⁻¹": 341, "highest_vibration_at_Γ_without_the_longitudinal_shift_in_cm⁻¹": 914}, "structure": {"cell": {"a": 2.666, "c": 4.327}, "sites": [["Be", "2b", "1/3", "2/3", 0], ["O", "2b", "1/3", "2/3", 0.3778]], "relaxed_in": "HSE06+D3", "starting_structure": "a measured one from the Crystallography Open Database"}, "notes_on_the_results": {"notes": ["Optical vibrations at Γ in cm⁻¹, each with the element that has the largest share of its kinetic energy: 341 (×2, 67% O), 726 (64% Be), 730 (×2, 67% Be), 749 (95% O), 768 (×2, 64% Be), 914 (95% Be). In a polar crystal these are the transverse frequencies.", "Each element's frequency in cm⁻¹, if one of its atoms moved in every primitive cell, all in step, with the other atoms held, as a root mean square over sites and directions: Be 671 and O 532. That leaves out the forces between an atom and its own copies, the nearest 2.7 Å away, so an atom that moved alone could be far faster. The root mean square of all the frequencies at Γ, with the three acoustic ones as zero, is 606 cm⁻¹."]}, "run_times": {"this_calculation": ["Our DFT code, HSE06+D3 DFPT Γ-point phonons with their ground state (4 atoms, 486 k-points): 28 s on 16 vCPUs (Intel Xeon)."]}}